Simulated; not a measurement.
{"formula": "Y2ZnSe4", "space_group": "Fd-3m", "property": "point defect", "of": {"defect": "N on Se's site"}, "method": {"name": "HSE06 supercell at one k-point, with the atoms held where r²SCAN+rVV10 left them after a search in PBEsol, and corrected for its size", "program": "VASP 6.6.1, with our DFT code for the band gap and the permittivities, and pydefect 0.10.1 for the correction"}, "notes": ["Charges from +1 to −1 were calculated, in a supercell of 56 atoms whose images lie 11.4 Å apart. There, at one mean-value k-point, away from Γ, VASP relaxed ten defect structures with PBEsol, and then, with r²SCAN+rVV10, the best at each charge that the defect held. A relaxation stops, often at its first step in the second functional, once it is predicted to gain under 4 meV more in the first or 8 meV in the second, and that gain is counted. One that runs out of steps may have up to 50 meV left. The size correction (after Kumagai and Oba) uses a static permittivity of 14.6.", "Only the nearest neighbours are listed, so longer bonds may be left out.", "The remaining notes are on the crystal's structure and ground state.", "A real form can lie above another if it is made at high pressure or temperature. DFT can also misrank two forms, as r²SCAN puts rutile above anatase, and hcp Co above bcc."], "caution": "The crystal's structure or ground state is in some doubt; see the notes after the results.", "values": {"host_band_gap_eV": 1.06, "stable_charges": [1, -1], "transition_levels": [{"charges": "+1/-1", "above_valence_band_eV": 0.36, "below_conduction_band_eV": 0.7}]}, "structure": {"origin_choice": 2, "cell": {"a": 11.412}, "sites": [["Y", "16c", 0, 0, 0], ["Zn", "8b", 0.375, 0.375, 0.375], ["Se", "32e", 0.2492, 0.2492, 0.2492]], "relaxed_in": "r²SCAN+rVV10", "starting_structure": "a calculated one from the Materials Project"}, "ground_state": {"method": "r²SCAN+rVV10", "program": "our DFT code", "energy_above_hull_meV_per_atom": 47, "magnetic_order": "none"}, "notes_on_the_results": {"notes": ["VASP then ran HSE06 on two of the defect's structures and on the perfect cell, with the atoms held. Those are the states that were stable in r²SCAN or might become so, and the hybrid hasn't tested any other charge. The valence-band top is the perfect cell's highest level, moved by r²SCAN's step from its k-point to the true top, and the gap of 1.1 eV is HSE06's by our DFT code.", "As the Fermi level rises through the gap, the defect's charge goes from +1 to −1. (+1/−1) lies 0.36 eV above the valence-band top and 0.70 eV below the conduction-band bottom. It takes more than one electron at once (negative U), and there the charge 0 lies 0.31 eV higher by a hydrogen-like estimate.", "Counting from the valence-band top, the study from r²SCAN+rVV10's energies, in the same gap, has (+1/−1) at 0.20 eV.", "At a charge of −1, it has 3 Y at 2.13 Å, where Se had 1 Zn at 2.49 Å and 3 Y at 2.84 Å (of which 1 Zn is now 4.23 Å away), and lies 1.0 Å off the site, and one Zn atom has moved 0.8 Å away from the defect's site. At a charge of +1, it has 1 Se at 2.00 Å and 3 Y at 2.27 to 2.36 Å, where Se had 1 Zn at 2.49 Å and 3 Y at 2.84 Å (of which 1 Zn is now 5.22 Å away), and lies 1.9 Å off the site, and 2 Zn atoms have moved 0.8 to 0.9 Å away from the defect's site.", "The remaining notes are on the crystal's structure and ground state.", "Another structure of this formula, one built by analogy with a form of Y₂ZnS₄, in space group Pnma, lies 24 meV per atom below the crystal.", "At its size, the gap in r²SCAN+rVV10 is typically 20 to 40% too narrow, by our tests, and can be under half the real one."], "on_the_method": {"known_error": "Only two deep acceptors' levels were checked, which were 0.06 and 0.13 eV deeper than measured."}}, "run_times": {"this_property": ["Our DFT code, r²SCAN single point, 2 runs (14 atoms): 7 s (3×3×3 k-mesh) and 12 s (5×5×5 k-mesh) on 4 vCPUs (AMD EPYC).", "Our DFT code, r²SCAN single point with band energies, 2 runs (14 atoms, 4×4×4 k-mesh): 11 s (bands at 2 k-points) and 21 s (bands at 32 k-points) on 4 vCPUs (AMD EPYC).", "Our DFT code, HSE06 single point (14 atoms, 4×4×4 k-mesh): 40 s on 16 vCPUs (Intel Xeon).", "Our DFT code, r²SCAN single point with band energies (14 atoms, 4×4×4 k-mesh, bands at 4 k-points): 13 s on 4 vCPUs (Intel Xeon).", "Our DFT code, r²SCAN DFPT Γ-point phonons, permittivity and Born charges with their ground state (14 atoms, 5×5×5 k-mesh, 7×7×7 k-mesh for the density and further k-points of its own for the field's response): 74 s on 16 vCPUs (AMD EPYC).", "pydefect, finite-size charge corrections, 12 runs: 2 to 3 s each on 4 vCPUs (Intel Xeon), summing to 31 s.", "Its runs, timed or not, include those on the perfect crystal, and the semilocal search for the defect's structures."]}}